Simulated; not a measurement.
{"formula": "VSe2", "space_group": "P-3m1", "property": "dilute substitutional solute", "of": {"solute": "Si"}, "method": {"name": "r²SCAN+rVV10 supercell, relaxed in a fixed cell and corrected for its strain", "program": "dft", "known_error": "In pure non-magnetic metals, plain r²SCAN missed 22 measured heats of solution by 0.13 eV on average and up to 0.5, 32 changes of volume by 0.6 Å³ and up to 3.8, with transition metals' the worst, and 18 bindings with a vacancy by 0.07 eV and up to 0.2, and all three heats at saturation were 0.3 to 0.7 eV too high; no compound was checked; no magnet was checked in this functional."}, "notes": ["One atom of Si took the place of one of V or Se in a ferromagnetic supercell of 54 atoms that repeats every 10.2 Å, and the atoms were relaxed in the fixed cell. Each of two unlike sites was calculated.", "The remaining notes are on the crystal's structure and ground state.", "Without a U, r²SCAN+rVV10 can turn an insulating sulfide or selenide with moments into a metal, as r²SCAN did GaV₄S₈ in our tests, though most such metals had no gap in HSE06 either.", "r²SCAN+rVV10 can give a metal moments that are too large, or that the real one lacks, and can choose the wrong order."], "caution": "The crystal's structure or ground state is in some doubt; see the notes after the results.", "values": {"replaces": "V", "heat_of_solution_from_its_element_eV": -1.13, "chemical_potential_of_the_replaced_atom_for_that_heat_from_its_element_eV": -2.55, "heat_of_solution_at_saturation_eV": 0.36, "change_of_volume_Å3_per_solute_atom": 2.4}, "structure": {"cell": {"a": 3.407, "c": 6.127}, "sites": [["V", "1a", 0, 0, 0], ["Se", "2d", "1/3", "2/3", 0.2498]], "relaxed_in": "r²SCAN+rVV10", "starting_structure": "a calculated one from the Materials Project"}, "ground_state": {"method": "r²SCAN+rVV10", "program": "dft", "energy_above_hull_meV_per_atom": 11, "magnetic_order": "ferromagnetic", "kind_of_order_is_decided_in_this_method": false}, "notes_on_the_results": {"notes": ["Its heat of solution on V is −1.13 eV, counted from Si (space group Fd-3m), so dissolving it gives off heat. That is for the growth of the host that favours the solute most, with a chemical potential, counted from the element at 0 K, of −2.55 eV for V, in equilibrium with solid V₅Se₈ from the Materials Project and solid V₂Se₉ from the Materials Project. The heat would be 1.63 eV on Se, in the growth that favours each. At saturation the heat on V is 0.36 eV, with chemical potentials, counted from the elements at 0 K, of −1.49 eV for Si and −2.55 eV for V, in equilibrium with solid V₅Se₈ from the Materials Project, solid V₂Se₉ from the Materials Project and solid SiSe₂ (structure by analogy). That heat depends on how stable solid SiSe₂ really is, for which only a predicted structure was used. The higher the heat at saturation, the less dissolves.", "With the Si on V, relaxing moves the nearest atoms: 6 Se by 0.07 Å inwards on average. The Si stays on the site, and as nearest neighbours has 6 Se at 2.41 to 2.44 Å. By the cell's stress and the host's bulk modulus, each atom of Si would swell the crystal by 2.4 Å³, or 12% of a mean atom's volume. The solute is set against the supercell relaxed without it, which lies 0.06 eV under the undistorted crystal. The Si has next to no moment. It changes the crystal's net moment by −0.71 μB.", "On Se the Si would change the volume by +12.8 Å³, ends 0.96 Å off the site, and has 3 V at 2.32 to 2.55 Å and 2 Se at 2.52 Å.", "No site between the atoms was calculated. Each cell was relaxed again after the Si had been pushed 0.3 Å off its place, so that no symmetry could hold it. That lowered the cell's energy by 0.06 eV for the lone Si on V and 0.99 eV for the lone Si on Se, and the results above are for those forms. A lower form may still have been missed. Zero-point motion and the entropy of vibrations are left out.", "The remaining notes are on the crystal's structure and ground state.", "Another structure of this formula, one built by analogy with a form of TaSe₂, in space group R3m, lies 5 meV per atom below the crystal.", "The magnetic order is undecided, since the lowest states are too close to rank with confidence."]}, "run_times": {"this_property": ["Choice of a supercell: 4 s on 16 vCPUs (AMD EPYC).", "r²SCAN+rVV10 single point (3 atoms, 2,592 k-points, spin-polarised): 51 s on 16 vCPUs (AMD EPYC).", "r²SCAN+rVV10 single point, 9 runs (spin-polarised): from 31 s (3 atoms, 2,592 k-points) to 10 min (54 atoms, 144 k-points) on 16 vCPUs (AMD EPYC), summing to 48 min.", "r²SCAN+rVV10 relaxation in a fixed cell, 8 runs (54 atoms, 18 k-points, spin-polarised): from 62 s (6 steps) to 14 min (24 steps) on 16 vCPUs (AMD EPYC), summing to 34 min.", "Together these used 22 vCPU-hours.", "Its runs, timed or not, include those on the perfect crystal, but not any shared ones behind its elements' energies and its competing phases."]}}